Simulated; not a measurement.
{"formula": "TiSiTe", "space_group": "P4/nmm", "property": "plasma frequency and Fermi velocity", "method": {"name": "r²SCAN+rVV10", "program": "The DFT code and BoltzTraP2 26.3.1", "known_error": "In our tests on 28 metals, its plasma frequencies missed the measured ones by 13% in the median and were mostly too high, most of all in the magnets Fe and FeSn, at 1.7 and 2.6 times the measured."}, "notes": ["BoltzTraP2 interpolated the bands from 1050 irreducible k-points. The sums over the Fermi surface are at 300 K, without spin–orbit coupling. The plasma frequency is Drude's, unscreened. All electrons are taken to have one mean free path λ, which isn't calculated. Correlations that make electrons heavier are left out."], "structure": {"origin_choice": 2, "cell": {"a": 3.541, "c": 9.628}, "sites": [["Ti", "2c", 0.25, 0.25, 0.2068], ["Si", "2a", 0.75, 0.25, 0], ["Te", "2c", 0.25, 0.25, 0.6593]], "relaxed_in": "r²SCAN+rVV10", "starting_structure": "a calculated one from the Alexandria database"}, "values": {"plasma_frequency_eV": 3.26, "rms_fermi_velocity_1e5_m_per_s": 5.38, "resistivity_times_mean_free_path_1e-16_ohm_m2": 26.0, "lowest_plasma_frequency_eV": 1.22, "highest_plasma_frequency_eV": 3.9, "resistivity_times_mean_free_path_along_best_axis_1e-16_ohm_m2": 18.6, "resistivity_times_mean_free_path_along_worst_axis_1e-16_ohm_m2": 125}, "ground_state": {"method": "r²SCAN+rVV10", "program": "dft", "energy_above_hull_meV_per_atom": 7, "magnetic_order": "none"}, "notes_on_the_results": {"notes": ["The plasma frequency is 3.90 eV in the ab plane and 1.22 along c, with a root mean square of 3.26. On their own k-mesh, these sums have 0.28 states per eV and atom at the Fermi level.", "The resistivity times λ is 18.6 × 10⁻¹⁶ Ω m² in the ab plane and 125 along c, with a harmonic mean of 26.0."]}, "run_times": {"this_property": ["r²SCAN+rVV10 single point with band energies, 2 runs (6 atoms, 384 k-points): 12 s (bands at 72 k-points) and 13 s (bands at 168 k-points) on 4 vCPUs (AMD EPYC).", "r²SCAN+rVV10 single point with band energies, 5 runs (6 atoms, 384 k-points): from 6 s (bands at 320 k-points) to 11 s (bands at 1,050 k-points) on 16 vCPUs (AMD EPYC), summing to 39 s.", "BoltzTraP2, band interpolation and Boltzmann transport, 4 runs (6 atoms): from 3 s (4 bands, 72 irreducible k-points) to 9 s (4 bands, 1,050 irreducible k-points) on 4 vCPUs (AMD EPYC), summing to 19 s.", "Together these used 13 vCPU-minutes."]}}